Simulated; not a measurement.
{"material": "Hf0.5Zr0.5O2 with Gd on 6.25% of the cation sites and compensating vacancies on 1.56% of the O sites, as a (001) film at +2% biaxial strain", "wanted": "its permittivity, stiffness and piezoelectric constants", "series": ["Hf0.5Zr0.5O2 with 2 X on cation sites and 1 anion vacancy, in a cell of 32 formula units, as a (001) film at +2% strain: the element X changes", "Hf0.5Zr0.5O2 with 2 Gd on cation sites and 1 anion vacancy, in a cell of 32 formula units, as a (001) film: the strain changes", "Fluorite oxides with 2 Gd on cation sites and 1 anion vacancy, in a cell of 32 formula units, as a (001) film at +2% strain: the host changes", "Hf0.5Zr0.5O2 with 2n Gd on cation sites and n anion vacancies, in a cell of 32 formula units, as a (001) film at +2% strain: the number n changes"], "method": "Plane-wave PAW DFT in our DFT code, at 0 K, in a neutral periodic cell of 32 formula units, Hf15Zr15Gd2O63, with a smooth cutoff centred at 570 eV (510 in HSE06). Structures were searched with the learned potential PET-MAD, and relaxed on the forces of r²SCAN+rVV10. The cations are in one fixed quasi-random arrangement. Vacancies and guest anions are on the lowest sites that a search of each stress-free phase found. The search for the tetragonal phase leans against forms in which Hf and Zr lose their eighth bond, so such a form can lie lower. The film is a bulk cell with no surfaces, whose plane is held at this strain from the same composition's stress-free polar phase (positive is tensile). It can stretch and shear out of that plane. The other phases are clamped to that plane, each in the lowest of the orientations that fit it best. One that wasn't found may last in an orientation that fits less well. The 4f shell of Gd is held in the core. Values in r²SCAN, PBEsol and LDA are each relaxed again in that functional, on its own lattice. Gaps are between the last filled and the first empty level on four k-points that include Γ, after a search for lower electronic states, and HSE06's are on the r²SCAN+rVV10 structures. Optical permittivities and Born charges are by perturbation theory, on k-points that our DFT code refines. The ions' harmonic response, the stiffness and the Berry phases are by finite differences on the k-point (¼, ¼, ¼).", "definitions": "Permittivities are relative and at fixed strain, stiffnesses are at fixed field, and piezoelectric constants are the proper ones. All are those of one domain, with no part from moving walls, hopping defects or a change of phase. Axes 1, 2 and 3 are x, y and z, which lie along or near each cell's a, b and c. In the polar phase a is the long axis, and c points along the polarisation as counted from the fluorite structure. The tetragonal phase has a cell like the fluorite's, and its fourfold axis is that of its largest shift, which is usually a. d33f is along the normal of the film, with the plane across it clamped. A mean is a third of the trace. Stiffnesses are the slopes of the stress in the strained state, and C13 is that of σ3. The effective polar frequency is that at which one vibration with all the Born charges' strength would give the ions' part of the permittivity. The shifts are means along axis 3, for a field or a strain along it, and linearity is tested only there. Coordinations are Hoppe's effective ones.", "known_errors": ["Mean errors of r²SCAN+rVV10 against measurements at room temperature, with marks that were set beforehand: monoclinic and polar fluorites' static permittivity, 17% on 4 values (mark 25%); bulk yttria-stabilised zirconia's static permittivity, 21% on 4 values (mark 20%) and 44% on 1 change with doping, which misses; doped tetragonal and cubic films' static permittivity, 41% on 6 values (mark 25%), which misses; yttria-stabilised zirconia's optical permittivity, 9% on 1 value (mark 10%).", "For HfO2 and its alloys alone, the sizes were off by these amounts: static permittivity −31 to +145% (8 values).", "For ZrO2 and its alloys alone, the sizes were off by these amounts: static permittivity −11 to +27% (6 values); optical permittivity +9% (1 value).", "Laboratories differ by up to about half on these permittivities. Stiffnesses, piezoelectric constants, strained films and uncompensated vacancies weren't checked against measurements.", "Against denser k-meshes, in one or two doped cells, the semilocal permittivities, stiffnesses and e33 moved by 0.2% at most, and the shears' e by under 2%, but the one k-point splits tetragonal HfO2's two equal principal values by up to 6%.", "In 16 polar cells VASP, along our DFT code's patterns of shifts, differed on average by 2.9% in the ions' part of ε33, 3.7% in e33 and 0.6% in C33.", "In 3 doped hafnias, the standard deviation between two or three quasi-random arrangements was 0 to 2% in the monoclinic phase's mean static permittivity, 1 to 5% in the polar one's, 18 to 39% in the tetragonal one's and 7 to 43% in e33.", "In 5 doped zirconias, the standard deviation between two or three quasi-random arrangements was 0 to 1% in the monoclinic phase's mean static permittivity, 1 to 10% in the polar one's, 2 to 7% in the tetragonal one's and 3 to 32% in e33."], "doubts": ["Some of these results are doubtful; see the notes after them."], "phases": {"polar orthorhombic (Pca2₁)": {"mean_static_permittivity": {"r²SCAN+rVV10": 25.4, "r²SCAN": 26.6, "PBEsol": 26.9, "LDA": 24.9}, "static_permittivity_normal_to_the_film": {"r²SCAN+rVV10": 26.8, "r²SCAN": 28.2, "PBEsol": 27.8, "LDA": 25.6}, "static_permittivity_11_22_33": {"r²SCAN+rVV10": [21.3, 28.1, 26.8], "r²SCAN": [21.6, 30.0, 28.2], "PBEsol": [22.7, 30.3, 27.8], "LDA": [21.5, 27.7, 25.6]}, "mean_optical_permittivity": {"r²SCAN+rVV10": 4.82, "r²SCAN": 4.79, "PBEsol": 5.25, "LDA": 5.26}, "e33_C_per_m2": {"r²SCAN+rVV10": -2.07, "r²SCAN": -2.02, "PBEsol": -1.97, "LDA": -2.07}, "e31_C_per_m2": {"r²SCAN+rVV10": -2.7, "r²SCAN": -3.26, "PBEsol": -2.61, "LDA": -1.96}, "e32_C_per_m2": {"r²SCAN+rVV10": -1.94, "r²SCAN": -2.06, "PBEsol": -1.86, "LDA": -1.69}, "e15_C_per_m2": {"r²SCAN+rVV10": -0.52, "r²SCAN": -0.63, "PBEsol": -0.53, "LDA": -0.38}, "e24_C_per_m2": {"r²SCAN+rVV10": 0.46, "r²SCAN": 0.4, "PBEsol": 0.5, "LDA": 0.56}, "d33f_pm_per_V": {"r²SCAN+rVV10": -6.16, "r²SCAN": -6.03, "PBEsol": -6.06, "LDA": -6.19}, "C11_C22_C33_GPa": {"r²SCAN+rVV10": [254, 354, 340], "r²SCAN": [204, 347, 341], "PBEsol": [247, 340, 329], "LDA": [307, 363, 338]}, "C23_C13_C12_GPa": {"r²SCAN+rVV10": [106, 75, 79], "r²SCAN": [104, 59, 59], "PBEsol": [105, 77, 80], "LDA": [114, 99, 107]}, "C44_C55_C66_GPa": {"r²SCAN+rVV10": [81, 63, 96], "r²SCAN": [79, 51, 88], "PBEsol": [76, 59, 91], "LDA": [82, 72, 103]}, "gap_eV": {"r²SCAN+rVV10": 3.75, "r²SCAN": 3.83, "PBEsol": 3.37, "LDA": 3.32, "HSE06": 4.85}, "lattice_constants_A": {"r²SCAN+rVV10": [5.374, 5.159, 5.036], "r²SCAN": [5.39, 5.172, 5.054], "PBEsol": [5.364, 5.154, 5.027], "LDA": [5.317, 5.115, 4.979]}, "what_explains_them_in_r²SCAN+rVV10": {"angles_deg": [89.7, 90.1, 90.0], "volume_per_cation_site_A3": 34.9, "density_g_per_cm3": 7.981, "by_element": {"Gd": {"coordination": 6.4, "bond_A": 2.311, "bader_charge_e": 2.2, "mean_born_charge_e": 4.01, "shift_against_O_pm_per_MV_per_cm": 1.12, "shift_against_O_pm_per_percent_of_strain": -2.28}, "Hf": {"coordination": 6.6, "bond_A": 2.142, "bader_charge_e": 2.73, "mean_born_charge_e": 5.22, "shift_against_O_pm_per_MV_per_cm": 0.91, "shift_against_O_pm_per_percent_of_strain": -1.37}, "Zr": {"coordination": 6.4, "bond_A": 2.151, "bader_charge_e": 2.69, "mean_born_charge_e": 5.28, "shift_against_O_pm_per_MV_per_cm": 0.98, "shift_against_O_pm_per_percent_of_strain": -1.38}, "O": {"coordination": 3.3, "bond_A": 2.152, "bader_charge_e": -1.36, "mean_born_charge_e": -2.63}}, "mean_stress_in_the_plane_GPa": 7.9, "anions'_mean_polar_shift_A": 0.252, "vacancies'_and_guest_anions'_sites": [{"what": "anion vacancy", "bonded_sites": ["Gd", "Hf", "Zr"], "nearest_dopant_A": 2.1}], "effective_polar_frequency_per_cm": 280, "ions'_part_of_the_permittivity_33": {"linear": 22.0, "between fields of ±1 MV/cm": 22.0}, "with_the_ions_clamped": {"e33_C_per_m2": 0.55, "C33_GPa": 408}, "ions'_part_of_e33_C_per_m2": {"linear": -2.62, "between strains of ±0.5%": -2.62}}}, "tetragonal (P4₂/nmc)": {"orientation": "It has its fourfold axis in the film's plane.", "mean_static_permittivity": {"r²SCAN+rVV10": 17.9}, "static_permittivity_normal_to_the_film": {"r²SCAN+rVV10": 19.3}, "static_permittivity's_principal_values": {"r²SCAN+rVV10": [14.1, 19.4, 20.1]}, "mean_optical_permittivity": {"r²SCAN+rVV10": 4.61}, "gap_eV": {"r²SCAN+rVV10": 4.42, "HSE06": 5.55}, "lattice_constants_A": {"r²SCAN+rVV10": [5.374, 5.159, 5.156]}, "share_of_Hf_and_Zr_with_eight_bonds_of_those_that_vacancies_allow": {"r²SCAN+rVV10": 0.0}, "no_value": {"r²SCAN": "It distorted past our own limits for counting it as that phase. It ended 0.43 Å rms from the pure tetragonal phase, with 9 atoms over 0.7 Å from its sites, and 28% of the way to the antipolar phase.", "PBEsol": "It distorted past our own limits for counting it as that phase. It ended 0.43 Å rms from the pure tetragonal phase, with 12 atoms over 0.7 Å from its sites, and 29% of the way to the antipolar phase.", "LDA": "It distorted past our own limits for counting it as that phase. It ended 0.43 Å rms from the pure tetragonal phase, with 9 atoms over 0.7 Å from its sites, and 28% of the way to the antipolar phase."}, "what_explains_them_in_r²SCAN+rVV10": {"angles_deg": [90.2, 98.8, 90.0], "volume_per_cation_site_A3": 35.32, "density_g_per_cm3": 7.887, "by_element": {"Gd": {"coordination": 6.6, "bond_A": 2.306, "bader_charge_e": 2.21, "mean_born_charge_e": 3.94, "shift_against_O_pm_per_MV_per_cm": 0.63}, "Hf": {"coordination": 6.4, "bond_A": 2.115, "bader_charge_e": 2.71, "mean_born_charge_e": 5.08, "shift_against_O_pm_per_MV_per_cm": 0.59}, "Zr": {"coordination": 6.5, "bond_A": 2.132, "bader_charge_e": 2.68, "mean_born_charge_e": 5.16, "shift_against_O_pm_per_MV_per_cm": 0.59}, "O": {"coordination": 3.3, "bond_A": 2.132, "bader_charge_e": -1.35, "mean_born_charge_e": -2.56}}, "mean_stress_in_the_plane_GPa": 0.1, "anions'_mean_tetragonal_shift_along_a_b_c_A": [0.38, 0.0, 0.03], "vacancies'_and_guest_anions'_sites": [{"what": "anion vacancy", "bonded_sites": ["Hf", "Hf", "Zr"], "nearest_dopant_A": 4.2}], "effective_polar_frequency_per_cm": 340, "ions'_part_of_the_permittivity_33": {"linear": 14.6, "between fields of ±1 MV/cm": 14.6}}}, "monoclinic (P2₁/c)": {"orientation": "It has its long axis (when stress-free) in the film's plane and its twofold axis in the film's plane.", "mean_static_permittivity": {"r²SCAN+rVV10": 18.2, "r²SCAN": 18.7, "PBEsol": 19.1, "LDA": 18.1}, "static_permittivity_normal_to_the_film": {"r²SCAN+rVV10": 20.4, "r²SCAN": 20.9, "PBEsol": 21.5, "LDA": 20.4}, "static_permittivity's_principal_values": {"r²SCAN+rVV10": [15.7, 18.5, 20.5], "r²SCAN": [16.1, 19.0, 20.9], "PBEsol": [16.5, 19.3, 21.5], "LDA": [15.6, 18.3, 20.4]}, "mean_optical_permittivity": {"r²SCAN+rVV10": 4.64, "r²SCAN": 4.62, "PBEsol": 5.03, "LDA": 5.04}, "gap_eV": {"r²SCAN+rVV10": 4.17, "r²SCAN": 4.25, "PBEsol": 3.73, "LDA": 3.66, "HSE06": 5.29}, "lattice_constants_A": {"r²SCAN+rVV10": [5.374, 5.159, 5.168], "r²SCAN": [5.39, 5.172, 5.181], "PBEsol": [5.364, 5.154, 5.165], "LDA": [5.317, 5.115, 5.123]}, "what_explains_them_in_r²SCAN+rVV10": {"angles_deg": [90.2, 99.4, 90.0], "volume_per_cation_site_A3": 35.34, "density_g_per_cm3": 7.882, "by_element": {"Gd": {"coordination": 6.8, "bond_A": 2.295, "bader_charge_e": 2.2, "mean_born_charge_e": 3.96, "shift_against_O_pm_per_MV_per_cm": 0.56}, "Hf": {"coordination": 6.5, "bond_A": 2.122, "bader_charge_e": 2.72, "mean_born_charge_e": 5.14, "shift_against_O_pm_per_MV_per_cm": 0.6}, "Zr": {"coordination": 6.6, "bond_A": 2.137, "bader_charge_e": 2.68, "mean_born_charge_e": 5.23, "shift_against_O_pm_per_MV_per_cm": 0.63}, "O": {"coordination": 3.4, "bond_A": 2.137, "bader_charge_e": -1.36, "mean_born_charge_e": -2.6}}, "mean_stress_in_the_plane_GPa": -0.1, "vacancies'_and_guest_anions'_sites": [{"what": "anion vacancy", "bonded_sites": ["Hf", "Hf", "Zr"], "nearest_dopant_A": 3.6}], "effective_polar_frequency_per_cm": 342, "ions'_part_of_the_permittivity_33": {"linear": 15.7, "between fields of ±1 MV/cm": 15.7}}}}, "changes": {"from": "Hf0.5Zr0.5O2 with Gd on 6.25% of the cation sites and compensating vacancies on 1.56% of the O sites, as a (001) film at 0% biaxial strain", "the polar phase's static permittivity normal to the film": {"r²SCAN+rVV10": 1.9, "r²SCAN": 2.6, "PBEsol": 2.0, "LDA": 1.2, "methods_agree_on_the_sign": "yes"}, "the polar phase's e33, in C/m²": {"r²SCAN+rVV10": -0.56, "r²SCAN": -0.69, "PBEsol": -0.58, "LDA": -0.47, "methods_agree_on_the_sign": "yes"}, "the polar phase's d33 with its plane clamped, in pm/V": {"r²SCAN+rVV10": -2.04, "r²SCAN": -2.45, "PBEsol": -2.15, "LDA": -1.84, "methods_agree_on_the_sign": "yes"}, "the tetragonal phase's static permittivity normal to the film, with its fourfold axis in the film's plane": {"r²SCAN+rVV10": -25.3, "methods_agree_on_the_sign": "only one method", "note": "In at least one method the other case's tetragonal cell is far from its pure phase."}}, "r²SCAN+rVV10_structure_of_the_polar_phase": {"cell_A": [[10.748, 0.0, 0.0], [0.0, 10.318, 0.0], [-0.015, 0.059, 10.071]], "fractional_positions": {"Gd": "0.9904 0.9959 0.9982; 0.7637 0.4888 0.7447", "Hf": "0.9856 0.9911 0.5004; 0.0196 0.7562 0.2490; 0.9838 0.4930 0.4960; 0.0146 0.2579 0.7498; 0.7358 0.7591 0.4982; 0.7334 0.2554 0.4975; 0.4986 0.7626 0.7420; 0.5142 0.7567 0.2491; 0.4857 0.4909 0.0039; 0.4872 0.4887 0.5045; 0.5147 0.2544 0.7508; 0.2662 0.9921 0.2480; 0.2365 0.7550 0.9991; 0.2340 0.7572 0.4978; 0.2333 0.2608 0.0036", "Zr": "0.0181 0.7534 0.7471; 0.9875 0.4914 0.0003; 0.0164 0.2596 0.2511; 0.7667 0.9912 0.7449; 0.7665 0.9961 0.2564; 0.7407 0.7685 0.0200; 0.7641 0.4932 0.2487; 0.7345 0.2565 0.0008; 0.4845 0.9922 0.9981; 0.4836 0.9942 0.4977; 0.5140 0.2578 0.2500; 0.2593 0.9930 0.7505; 0.2662 0.4883 0.7494; 0.2674 0.4934 0.2526; 0.2333 0.2552 0.5000", "O": "0.8517 0.8493 0.8721; 0.8894 0.8570 0.6249; 0.8630 0.8600 0.3796; 0.8815 0.8505 0.1346; 0.9370 0.5945 0.8248; 0.8281 0.5989 0.5588; 0.9360 0.5905 0.3149; 0.8128 0.5893 0.0601; 0.8707 0.3444 0.8784; 0.8893 0.3552 0.6209; 0.8589 0.3605 0.3760; 0.8884 0.3641 0.1285; 0.9273 0.0909 0.8026; 0.8139 0.0867 0.5627; 0.9345 0.0927 0.3233; 0.8114 0.0971 0.0820; 0.6080 0.8566 0.8789; 0.6334 0.8851 0.6276; 0.6091 0.8867 0.3779; 0.6356 0.8978 0.1301; 0.5851 0.6424 0.5990; 0.6844 0.6610 0.3228; 0.5737 0.6536 0.0770; 0.6072 0.3853 0.8781; 0.6304 0.3766 0.6197; 0.6121 0.3933 0.3742; 0.6370 0.3898 0.1256; 0.6763 0.1474 0.8278; 0.5676 0.1507 0.5758; 0.6788 0.1579 0.3258; 0.5627 0.1573 0.0736; 0.3592 0.8573 0.8715; 0.3826 0.8582 0.6194; 0.3595 0.8574 0.3711; 0.3914 0.8576 0.1220; 0.4483 0.5939 0.8295; 0.3284 0.5979 0.5782; 0.4366 0.5955 0.3310; 0.3240 0.5943 0.0765; 0.3624 0.3584 0.8764; 0.3885 0.3573 0.6269; 0.3640 0.3608 0.3785; 0.3864 0.3581 0.1266; 0.4310 0.0878 0.8200; 0.3167 0.0925 0.5736; 0.4314 0.0918 0.3221; 0.3170 0.0906 0.0711; 0.1185 0.8790 0.8683; 0.1378 0.8907 0.6200; 0.1108 0.8905 0.3744; 0.1463 0.8834 0.1288; 0.1895 0.6500 0.8255; 0.0752 0.6528 0.5718; 0.1837 0.6566 0.3247; 0.0689 0.6591 0.0721; 0.1147 0.3887 0.8763; 0.1384 0.3899 0.6265; 0.1126 0.3912 0.3765; 0.1414 0.4000 0.1264; 0.1769 0.1529 0.8303; 0.0678 0.1560 0.5728; 0.1846 0.1559 0.3236; 0.0731 0.1739 0.0790"}}, "notes_on_the_results": {"doubts": ["In r²SCAN+rVV10 the tetragonal cell has distorted with the cell's own period, and only 0% of the Hf and Zr that could have eight bonds keep them. That can halve its permittivity."]}, "run_times": ["one phase's search with PET-MAD, and its r²SCAN+rVV10 relaxations in our DFT code, 3 runs (95 atoms): 1,037 to 1,419 s each on 4 vCPUs (AMD EPYC).", "one phase's search with PET-MAD, and its r²SCAN+rVV10 relaxations in our DFT code, 3 runs (95 atoms): 1,572 to 1,652 s each on 8 vCPUs (AMD EPYC).", "one phase's r²SCAN+rVV10 relaxations in our DFT code as a clamped film, with starts and steps from PET-MAD, 3 runs (95 atoms): 323 to 577 s each on 8 vCPUs (Intel Xeon).", "r²SCAN+rVV10 relaxations and responses to fields and strains, for 3 phases, in our DFT code (95 atoms): 4,169 s on 16 vCPUs (AMD EPYC).", "the phases relaxed again in r²SCAN, in our DFT code, with steps from PET-MAD (95 atoms): 242 s on 8 vCPUs (Intel Xeon).", "r²SCAN relaxations and responses to fields and strains, for 2 phases, in our DFT code (95 atoms): 1,534 s on 16 vCPUs (AMD EPYC).", "the phases relaxed again in PBEsol, in our DFT code, with steps from PET-MAD (95 atoms): 208 s on 8 vCPUs (AMD EPYC).", "PBEsol relaxations and responses to fields and strains, for 2 phases, in our DFT code (95 atoms): 1,810 s on 16 vCPUs (Intel Xeon).", "the phases relaxed again in LDA, in our DFT code, with steps from PET-MAD (95 atoms): 192 s on 8 vCPUs (AMD EPYC).", "LDA relaxations and responses to fields and strains, for 2 phases, in our DFT code (95 atoms): 867 s on 16 vCPUs (AMD EPYC).", "HSE06 single points in our DFT code, with a search for lower electronic states (95 atoms): 931 s on 16 vCPUs (AMD EPYC)."]}